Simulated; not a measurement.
{"material": "GaGeTe on GaS", "family": "stacked monolayers of unlike semiconductors", "design": {"first": "GaS", "second": "GaGeTe"}, "what": "The band offsets of one monolayer on another. The barrier for an electron is the second sheet's conduction edge less the first's, and for a hole the first's valence edge less the second's. Where a sheet's two faces are of different elements, the one named last faces the other sheet. A polar sheet's free structure may be given either way up. No sheet's stability was tested. Structures are Cartesian, in Å.", "method": "Each free sheet is relaxed in r²SCAN+rVV10 within its structure type, after a rough relaxation in PBEsol. Its band edges against the vacuum are HSE06's, with r²SCAN's shift by spin–orbit coupling. A slightly strained common cell, relaxed in r²SCAN+rVV10, adds the dipole that joining makes. It stands for a twisted or incommensurate stack, on which the spacing and binding depend. The sheets' mixing of states and screening of each other are left out, as are excitons, and an alloy is one ordered cell. All is in VASP, without spin polarisation.", "check_against_measurements": {"summary": "No barrier for electrons was scored against a measurement in this family. Five between dichalcogenides of Mo, W or Pt were missed by 0.07 eV on average (Baranowski 2017, Li 2021, Catanzaro 2023, Zhao 2024, Zhang 2025). The one that was found for another sheet, from MoS₂ into BN, is converted from two measurements for holes that disagree (Xing 2020, Huberich 2026), and the calculation is 1.3 eV under their mean. The barrier for holes failed its check, mostly through doubtful measurements that it missed by up to 2.8 eV, as from WSe₂ into SnS₂ (Zribi 2019). It was 0.4 to 0.5 eV too small into BN from three dichalcogenides (Ulstrup 2019, Sushko 2020, Magorrian 2022), and 0.4 too large from MoSe₂ into PbI₂ (Xiao 2020). From WS₂ into GaS it is 0.97 eV, against 0.58 for stoichiometric GaS and 0.92 for a sulphur-poor film (Lu 2021). The least change below is a guess from those misses. No binding energy was checked.", "properties": {"barrier for electrons": {"bar": "unchecked", "least_change_taken_as_resolved": "0.6 eV"}}, "failed": {"barrier for holes": "an error in a change of 1.12 eV, against a bar of 0.35 and 1.07 for predicting no change, mostly through three doubtful measurements among nine"}}, "caution": "Some of these results are doubtful; see the notes after them.", "first": {"name": "GaS", "formula": "GaS", "structure_type": "like GaSe, with pairs of bonded cations", "edges_against_the_facing_vacuum_eV": {"r2SCAN": {"valence": -6.477, "conduction": -3.628}, "HSE06": {"valence": -6.811, "conduction": -3.51}, "HSE06_with_spin_orbit_shift": {"valence": -6.807, "conduction": -3.509}}, "edges_in_this_cell's_zone": ["0.34 Å⁻¹ from Γ", "M"], "gap_eV": 3.297, "least_direct_gap_eV": 3.82, "vacuum_rise_from_far_to_facing_side_eV": 0.0, "before_relaxing": {"symbols": ["S", "Ga", "Ga", "S"], "cell": [[3.4958, 0.0, 0.0], [-1.7479, 3.027452, 0.0], [0.0, 0.0, 18.517846]], "positions": [[0.0, 2.018301, 7.0], [0.0, 0.0, 8.038923], [0.0, 0.0, 10.478923], [0.0, 2.018301, 11.517846]]}, "relaxed": {"symbols": ["S", "Ga", "Ga", "S"], "cell": [[3.574396, 0.0, 0.0], [-1.787198, 3.095518, 0.0], [0.0, 0.0, 18.595889]], "positions": [[-0.0, 2.063679, 7.0], [-0.0, 0.0, 8.078039], [-0.0, 0.0, 10.51785], [-0.0, 2.063679, 11.595889]]}}, "second": {"name": "GaGeTe", "formula": "GaGeTe", "structure_type": "a honeycomb of Ge between two of GaTe", "edges_against_the_facing_vacuum_eV": {"r2SCAN": {"valence": -5.167, "conduction": -3.912}, "HSE06": {"valence": -5.391, "conduction": -3.722}, "HSE06_with_spin_orbit_shift": {"valence": -5.299, "conduction": -3.714}}, "edges_in_this_cell's_zone": ["0.07 Å⁻¹ from Γ", "Γ"], "gap_eV": 1.585, "least_direct_gap_eV": 1.588, "vacuum_rise_from_far_to_facing_side_eV": 0.0, "before_relaxing": {"symbols": ["Ga", "Ge", "Te", "Ge", "Ga", "Te"], "cell": [[4.131088, 0.0, 0.0], [-2.065544, 3.577627, 0.0], [0.0, 0.0, 22.272338]], "positions": [[0.0, 0.0, 14.005395], [0.0, 0.0, 11.530852], [0.0, 2.385085, 15.272338], [2.065544, 1.192542, 10.741486], [2.065544, 1.192542, 8.266943], [0.0, 2.385085, 7.0]]}, "relaxed": {"symbols": ["Ga", "Ge", "Te", "Ge", "Ga", "Te"], "cell": [[4.049257, 0.0, 0.0], [-2.024629, 3.50676, 0.0], [0.0, 0.0, 22.171237]], "positions": [[0.0, 0.0, 13.910005], [0.0, 0.0, 11.484491], [0.0, 2.33784, 15.171237], [2.024629, 1.16892, 10.686745], [2.024629, 1.16892, 8.261232], [0.0, 2.33784, 7.0]]}}, "alignment": "type I, with both carriers lowest in GaGeTe", "barriers_from_first_into_second_eV": {"electron": -0.196, "hole": -1.516}, "stack": {"principal_strains": [[-0.0094, -0.0094], [0.0097, 0.0097]], "spacing_A": 3.793, "rigid_binding_meV_per_A2": 12.31, "rise_of_second_sheet_by_the_dipole_eV": 0.008, "before_relaxing": {"symbols": ["S", "Ga", "Ga", "S", "S", "Ga", "Ga", "S", "S", "Ga", "Ga", "S", "S", "Ga", "Ga", "S", "Ga", "Ge", "Te", "Ge", "Ga", "Te", "Ga", "Ge", "Te", "Ge", "Ga", "Te", "Ga", "Ge", "Te", "Ge", "Ga", "Te"], "cell": [[7.081479, 0.0, 0.0], [-3.54074, 6.132741, 0.0], [0.0, 0.0, 30.259126]], "positions": [[-0.0, 2.044247, 7.0], [0.0, 0.0, 8.078039], [0.0, 0.0, 10.51785], [-0.0, 2.044247, 11.595889], [-1.77037, 5.110618, 7.0], [-1.77037, 3.06637, 8.078039], [-1.77037, 3.06637, 10.51785], [-1.77037, 5.110618, 11.595889], [3.540739, 2.044247, 7.0], [3.540739, 0.0, 8.078039], [3.540739, 0.0, 10.51785], [3.540739, 2.044247, 11.595889], [1.770369, 5.110618, 7.0], [1.770369, 3.06637, 8.078039], [1.770369, 3.06637, 10.51785], [1.770369, 5.110618, 11.595889], [0.31, 4.258494, 16.349121], [0.31, 4.258494, 18.774635], [1.490246, 2.214247, 15.087889], [-0.870247, 2.214247, 19.572381], [-0.870247, 2.214247, 21.997894], [1.490246, 2.214247, 23.259126], [3.850739, 2.214247, 16.349121], [3.850739, 2.214247, 18.774635], [5.030986, 0.17, 15.087889], [2.670492, 0.17, 19.572381], [2.670492, 0.17, 21.997894], [5.030986, 0.17, 23.259126], [0.31, 0.17, 16.349121], [0.31, 0.17, 18.774635], [-2.050494, 4.258494, 15.087889], [2.670492, 4.258493, 19.572381], [2.670492, 4.258493, 21.997894], [-2.050494, 4.258494, 23.259126]]}, "relaxed": {"symbols": ["S", "Ga", "Ga", "S", "S", "Ga", "Ga", "S", "S", "Ga", "Ga", "S", "S", "Ga", "Ga", "S", "Ga", "Ge", "Te", "Ge", "Ga", "Te", "Ga", "Ge", "Te", "Ge", "Ga", "Te", "Ga", "Ge", "Te", "Ge", "Ga", "Te"], "cell": [[7.081479, 0.0, 0.0], [-3.54074, 6.132741, 0.0], [0.0, 0.0, 30.563717]], "positions": [[-0.000253, 2.044344, 7.000175], [-0.000208, 0.000107, 8.090164], [-0.000446, 0.000371, 10.525753], [-0.003607, 2.044064, 11.617955], [-1.770228, 5.110877, 7.000607], [5.310941, 3.066454, 8.090268], [5.310669, 3.066162, 10.526545], [-1.768754, 5.115091, 11.612191], [3.54077, 2.044323, 7.0], [3.541087, 0.000248, 8.090174], [3.541534, 0.000791, 10.526141], [3.542107, 2.044914, 11.621216], [1.770374, 5.110182, 7.000332], [1.770309, 3.065943, 8.090387], [1.770439, 3.065367, 10.526884], [1.771162, 5.105855, 11.615575], [0.310493, 4.256402, 16.658374], [0.310084, 4.259089, 19.092229], [1.493467, 2.214408, 15.406707], [-0.871324, 2.214162, 19.883866], [-0.865444, 2.215756, 22.315938], [1.491242, 2.214269, 23.563402], [3.850478, 2.216551, 16.661905], [3.85043, 2.213194, 19.092979], [5.029192, 0.174303, 15.409338], [2.671257, 0.171012, 19.884301], [2.666908, 0.165941, 22.316443], [5.030503, 0.170968, 23.562925], [0.309659, 0.169648, 16.658336], [0.310227, 0.170265, 19.092279], [-2.051977, 4.253488, 15.411713], [2.67091, 4.257541, 19.883765], [2.66928, 4.261746, 22.315575], [-2.050944, 4.25755, 23.563717]]}}, "notes_on_the_results": {"warnings": ["One barrier is too near zero for this method to settle the type of alignment."]}, "run_times": ["r²SCAN+rVV10 relaxation of a free sheet in VASP, on 9×9 k-points (4 atoms): 364 s on 16 vCPUs (AMD EPYC).", "r²SCAN and HSE06 bands of a free sheet in VASP, on 18×18 k-points (4 atoms): 616 s on 16 vCPUs (AMD EPYC).", "r²SCAN bands of a free sheet with spin–orbit coupling in VASP, on 36×36 k-points (4 atoms): 1,015 s on 16 vCPUs (AMD EPYC).", "r²SCAN+rVV10 relaxation of a free sheet in VASP, on 8×8 k-points (6 atoms): 556 s on 16 vCPUs (AMD EPYC).", "r²SCAN and HSE06 bands of a free sheet in VASP, on 12×12 k-points (6 atoms): 1,013 s on 16 vCPUs (AMD EPYC).", "r²SCAN bands of a free sheet with spin–orbit coupling in VASP, on 24×24 k-points (6 atoms): 362 s on 16 vCPUs (AMD EPYC).", "r²SCAN+rVV10 search for the stack's spacing in VASP, on 3×3 k-points (34 atoms): 1,701 s on 16 vCPUs (Intel Xeon).", "r²SCAN+rVV10 relaxation of the stack in VASP, on 3×3 k-points (34 atoms): 1,218 s on 16 vCPUs (Intel Xeon).", "r²SCAN+rVV10 energy and dipole of the stack in VASP, on 3×3 k-points (34 atoms): 384 s on 16 vCPUs (AMD EPYC).", "r²SCAN+rVV10 energy and dipole of the stack's lower sheet in VASP, on 3×3 k-points (16 atoms): 369 s on 16 vCPUs (Intel Xeon).", "r²SCAN+rVV10 energy and dipole of the stack's upper sheet in VASP, on 3×3 k-points (18 atoms): 341 s on 16 vCPUs (AMD EPYC)."]}